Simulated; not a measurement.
{"material": "Hf0.5Zr0.5O2 with Al on 6.25% of the cation sites and compensating vacancies on 1.56% of the O sites, stress-free", "series": ["Fluorite oxides with 2 Al on cation sites and 1 anion vacancy, in a cell of 32 formula units, stress-free: the host changes", "Hf0.5Zr0.5O2 with 2 X on cation sites and 1 anion vacancy, in a cell of 32 formula units, stress-free: the element X changes", "Hf0.5Zr0.5O2 with 2n Al on cation sites and n anion vacancies, in a cell of 32 formula units, stress-free: the number n changes"], "method": "Plane-wave PAW DFT in our DFT code, with static nuclei, in a neutral periodic cell of 32 formula units, Hf15Zr15Al2O63. Structures were searched with the learned potential PET-MAD, which also proposed the steps, and relaxed on r²SCAN+rVV10's forces at the k-point (¼, ¼, ¼). Values in r²SCAN, PBEsol and LDA are each relaxed again in that functional, on its own lattice, and HSE06's are single points on the r²SCAN+rVV10 structures. Energies, gaps and charges are taken on four k-points that include Γ, after a search for lower electronic states, which also tries spin in the main method, and in the others if the gap is narrow. A gap is between the last filled and the first empty level there, a defect's included. The smooth cutoff is centred at 570 eV, or 510 eV in HSE06. The cell's edges are free and its angles held, but for the monoclinic phase's own. The polar phase's long axis is a, its polar and spacer layers alternate along b, and its polar axis is c. Space groups are those of the pure oxides. Each phase was tested for a plateau by relaxing its atoms further, towards 0.001 eV/Å, and then its cell if they moved, and any fall of over 0.5 meV per formula unit was kept. The cations are in one fixed quasi-random arrangement. Coordinations are Hoppe's effective ones, with their weighted bond lengths. PET-MAD tried each compensating vacancy or guest anion on each site in turn, separately in each stress-free phase. The search for the tetragonal phase leans against forms in which Hf and Zr lose their eighth bond, and of two searches for a sevenfold phase, one that keeps it whole is preferred to one that half collapses. Two cells' levels are lined up by the mean electrostatic potential at their O atoms. There is no vibrational, surface or interface energy.", "known_errors": ["The checks against measurements give mean differences, for r²SCAN+rVV10 unless another method is named. Our marks were set beforehand. A value's is in brackets, and changes between compositions or stresses have to be within 50% of their size, with 80% going the right way.", "The polar phase's lattice constants, against measured ones of HfO2 with Ce, Y or Zr and of ZrO2: 0.6% off on 16 values (mark 1%). This met our marks.", "The HSE06 gap, against a film of Hf0.5Zr0.5O2: 6% too high on 1 value (mark 10%). This met our marks.", "The tetragonal phase's energy over the monoclinic's at 0 K, against the heats of that change in hot HfO2 and ZrO2: 28% too high on 2 values (mark 30%); the change is 98% off. This missed our marks.", "Whether the dopants with which one lab found a high remanent polarisation (Y, La, Sr, Ba, Nd, Sm and Er) favour polar over monoclinic HfO2, at 6.25%, more than those with a low one (Al, Ga, In, Mg, Co and Ni): 42 of 42 pairs go the right way. This met our marks. The order within either group wasn't tested.", "Which way HfO2's phases move with more Y, Sr, Ba, Mg or Ce, against experiment: 5 of 6 go the right way. This met our marks. The wrong one is Mg's.", "Other dopants weren't checked, nor the effects of vacancies or strain.", "VASP's r²SCAN+rVV10 differs by 6% on 23 energies (of 36 meV per formula unit on average).", "In undoped crystals, on 33 energies (of 47 meV per formula unit on average), the differences from the RPA are 6% for r²SCAN+rVV10, 33% for r²SCAN, 13% for PBEsol, 35% for LDA and 50% for HSE06.", "A doped cell's stress-free phases are searched twice, the second time harder. So a lower form may remain.", "Another quasi-random arrangement of the dopants changed 84 energies between phases by 24% on average, and 28 meV per formula unit at most."], "energy_over_the_polar_phase_meV_per_formula_unit": {"monoclinic (P2₁/c)": {"r²SCAN+rVV10": -33.3, "r²SCAN": -50.0, "PBEsol": -50.6, "LDA": -37.4, "HSE06": -62.3, "methods_agree_on_the_sign": "yes"}, "antipolar orthorhombic (Pbca)": {"r²SCAN+rVV10": -0.3, "r²SCAN": 4.3, "PBEsol": 0.6, "LDA": -1.6, "HSE06": 8.0, "methods_agree_on_the_sign": "too close to tell"}, "tetragonal (P4₂/nmc)": {"r²SCAN+rVV10": 13.8, "r²SCAN": 13.9, "PBEsol": 15.1, "LDA": 5.5, "HSE06": 16.6, "methods_agree_on_the_sign": "yes"}}, "lowest_of_these": {"r²SCAN+rVV10": "monoclinic", "r²SCAN": "monoclinic", "PBEsol": "monoclinic", "LDA": "monoclinic", "HSE06": "monoclinic"}, "r²SCAN+rVV10_over_the_polar_phase_in_two_other_quasi_random_arrangements_searched_once_meV_per_formula_unit": [{"monoclinic": -37.5, "antipolar": -25.6, "tetragonal": 7.8}, {"monoclinic": -41.5, "antipolar": -8.1, "tetragonal": 6.1}], "changes": {"from": "Hf0.5Zr0.5O2, stress-free", "the monoclinic (P2₁/c) phase's energy over the polar phase's, in meV per formula unit": {"r²SCAN+rVV10": 5.6, "r²SCAN": 5.7, "PBEsol": 5.8, "LDA": 6.8, "HSE06": 3.3, "methods_agree_on_the_sign": "yes"}, "the antipolar orthorhombic (Pbca) phase's energy over the polar phase's, in meV per formula unit": {"r²SCAN+rVV10": 16.5, "r²SCAN": 17.3, "PBEsol": 14.6, "LDA": 14.3, "HSE06": 18.5, "methods_agree_on_the_sign": "yes"}, "the tetragonal (P4₂/nmc) phase's energy over the polar phase's, in meV per formula unit": {"r²SCAN+rVV10": -40.1, "r²SCAN": -42.5, "PBEsol": -35.4, "LDA": -33.7, "HSE06": -37.6, "methods_agree_on_the_sign": "yes"}, "the polar phase's gap, in eV": {"r²SCAN+rVV10": -0.53, "r²SCAN": -0.51, "PBEsol": -0.43, "LDA": -0.44, "HSE06": -0.55, "methods_agree_on_the_sign": "yes"}, "the polar phase's last filled and first empty levels, in eV": {"HSE06": [0.04, -0.5]}}, "phases": {"polar orthorhombic (Pca2₁)": {"search": "PET-MAD relaxed 91 starts, of which 91 kept this phase, and r²SCAN+rVV10 refined 15.", "r²SCAN+rVV10": {"a_b_c_A": [5.24, 5.019, 5.052], "volume_per_cation_site_A3": 33.21, "by_element": {"Al": {"coordination": 5.0, "bond_A": 1.899, "bader_charge_e": 2.59}, "Hf": {"coordination": 6.6, "bond_A": 2.126, "bader_charge_e": 2.73}, "Zr": {"coordination": 6.5, "bond_A": 2.135, "bader_charge_e": 2.69}, "O": {"coordination": 3.3, "bond_A": 2.113, "bader_charge_e": -1.37}}, "mean_anion_shifts_from_fluorite_A": {"tetragonal_along_a": 0.354, "polar_along_c": 0.235, "antipolar_along_c": 0.246}, "rms_shift_from_the_pure_phase_A": 0.16}, "r²SCAN": {"a_b_c_A": [5.261, 5.03, 5.065]}, "PBEsol": {"a_b_c_A": [5.23, 5.014, 5.045]}, "LDA": {"a_b_c_A": [5.179, 4.977, 5.004]}, "gap_eV": {"r²SCAN+rVV10": 4.05, "r²SCAN": 4.07, "PBEsol": 3.6, "LDA": 3.61, "HSE06": 5.17}, "lowest_sites_found": [{"what": "anion vacancy", "bonded_sites": ["Al", "Zr", "Zr"], "nearest_dopant_A": 2.1}]}, "monoclinic (P2₁/c)": {"search": "PET-MAD relaxed 91 starts, of which 91 kept this phase, and r²SCAN+rVV10 refined 13.", "r²SCAN+rVV10": {"a_b_c_A": [5.288, 5.112, 5.158], "angles_deg": [90.0, 90.0, 99.3], "volume_per_cation_site_A3": 34.4, "by_element": {"Al": {"coordination": 5.2, "bond_A": 1.923, "bader_charge_e": 2.59}, "Hf": {"coordination": 6.6, "bond_A": 2.122, "bader_charge_e": 2.72}, "Zr": {"coordination": 6.5, "bond_A": 2.129, "bader_charge_e": 2.68}, "O": {"coordination": 3.3, "bond_A": 2.112, "bader_charge_e": -1.37}}}, "r²SCAN": {"a_b_c_A": [5.314, 5.131, 5.161], "angles_deg": [90.0, 90.0, 99.4]}, "PBEsol": {"a_b_c_A": [5.282, 5.109, 5.154], "angles_deg": [90.0, 90.0, 99.6]}, "LDA": {"a_b_c_A": [5.227, 5.064, 5.121], "angles_deg": [90.0, 90.0, 99.5]}, "gap_eV": {"r²SCAN+rVV10": 4.24, "r²SCAN": 4.28, "PBEsol": 3.7, "LDA": 3.69, "HSE06": 5.35}, "last_filled_and_first_empty_levels'_shifts_from_the_polar_phase_eV": {"HSE06": [0.06, 0.24]}, "lowest_sites_found": [{"what": "anion vacancy", "bonded_sites": ["Al", "Hf", "Zr"], "nearest_dopant_A": 2.1}]}, "antipolar orthorhombic (Pbca)": {"search": "PET-MAD relaxed 91 starts, of which 91 kept this phase, and r²SCAN+rVV10 refined 16.", "r²SCAN+rVV10": {"a_b_c_A": [5.21, 4.998, 5.059], "volume_per_cation_site_A3": 32.94, "by_element": {"Al": {"coordination": 4.8, "bond_A": 1.907, "bader_charge_e": 2.59}, "Hf": {"coordination": 6.8, "bond_A": 2.131, "bader_charge_e": 2.73}, "Zr": {"coordination": 6.6, "bond_A": 2.14, "bader_charge_e": 2.68}, "O": {"coordination": 3.3, "bond_A": 2.117, "bader_charge_e": -1.37}}}, "r²SCAN": {"a_b_c_A": [5.22, 5.012, 5.073]}, "PBEsol": {"a_b_c_A": [5.205, 4.993, 5.052]}, "LDA": {"a_b_c_A": [5.165, 4.954, 5.009]}, "gap_eV": {"r²SCAN+rVV10": 4.18, "r²SCAN": 4.22, "PBEsol": 3.68, "LDA": 3.66, "HSE06": 5.33}, "last_filled_and_first_empty_levels'_shifts_from_the_polar_phase_eV": {"HSE06": [0.02, 0.17]}, "lowest_sites_found": [{"what": "anion vacancy", "bonded_sites": ["Al", "Zr", "Zr"], "nearest_dopant_A": 2.1}]}, "tetragonal (P4₂/nmc)": {"search": "PET-MAD relaxed 91 starts, of which 91 kept this phase, and r²SCAN+rVV10 refined 18.", "r²SCAN+rVV10": {"a_b_c_A": [5.183, 5.049, 5.052], "volume_per_cation_site_A3": 33.06, "by_element": {"Al": {"coordination": 4.0, "bond_A": 1.82, "bader_charge_e": 2.59}, "Hf": {"coordination": 6.2, "bond_A": 2.115, "bader_charge_e": 2.73}, "Zr": {"coordination": 6.6, "bond_A": 2.149, "bader_charge_e": 2.7}, "O": {"coordination": 3.1, "bond_A": 2.105, "bader_charge_e": -1.37}}, "rms_shift_from_the_pure_phase_A": 0.2, "share_of_Hf_and_Zr_with_eight_bonds_of_those_that_vacancies_allow": 0.8}, "r²SCAN": {"a_b_c_A": [5.223, 5.07, 5.071]}, "PBEsol": {"a_b_c_A": [5.17, 5.044, 5.047]}, "LDA": {"a_b_c_A": [5.094, 5.002, 5.003]}, "gap_eV": {"r²SCAN+rVV10": 4.6, "r²SCAN": 4.51, "PBEsol": 4.09, "LDA": 4.06, "HSE06": 5.75}, "last_filled_and_first_empty_levels'_shifts_from_the_polar_phase_eV": {"HSE06": [-0.14, 0.43]}, "lowest_sites_found": [{"what": "anion vacancy", "bonded_sites": ["Al", "Hf", "Hf", "Hf"], "nearest_dopant_A": 2.4}]}, "non-polar orthorhombic (Pbcn)": {"search": "PET-MAD relaxed 131 starts, of which 88 kept this phase, and r²SCAN+rVV10 refined 12.", "not_found": "In r²SCAN+rVV10 it relaxed to a structure nearer to the polar phase. It ended 0.15 Å rms from the pure polar phase, with 0 atoms over 0.7 Å from its sites, and 9% of the way to the Pbcn phase. That end lies at +9.0 meV per formula unit from the polar phase."}}, "r²SCAN+rVV10_structure_of_the_polar_phase": {"cell_A": [[10.48, 0.0, 0.0], [0.0, 10.038, 0.0], [0.0, 0.0, 10.103]], "fractional_positions": {"Al": "0.9991 0.0017 0.0076; 0.2181 0.4963 0.2700", "Hf": "0.0154 0.0068 0.5006; 0.9845 0.2315 0.7582; 0.0128 0.5041 0.5022; 0.9964 0.7462 0.2483; 0.2648 0.2426 0.4995; 0.2623 0.7332 0.4866; 0.4856 0.2511 0.2529; 0.4811 0.2472 0.7516; 0.5252 0.5118 0.9955; 0.5147 0.5082 0.4951; 0.4898 0.7417 0.2493; 0.7295 0.0091 0.7486; 0.7645 0.2420 0.9983; 0.7674 0.2404 0.4995; 0.7719 0.7482 0.9984", "Zr": "0.9874 0.2385 0.2456; 0.0213 0.5076 0.0049; 0.9827 0.7462 0.7494; 0.2349 0.0099 0.2447; 0.2422 0.0103 0.7462; 0.2660 0.2578 0.0178; 0.2324 0.5091 0.7447; 0.2715 0.7277 0.0136; 0.5078 0.0109 0.9983; 0.5137 0.0085 0.4959; 0.4777 0.7420 0.7418; 0.7360 0.0097 0.2442; 0.7418 0.5077 0.2495; 0.7361 0.5099 0.7455; 0.7652 0.7423 0.4957", "O": "0.1371 0.1470 0.1300; 0.1155 0.1400 0.3798; 0.1368 0.1463 0.6314; 0.0976 0.0875 0.8829; 0.0737 0.4060 0.1824; 0.1818 0.4070 0.4293; 0.0641 0.4058 0.6813; 0.1820 0.4078 0.9206; 0.1554 0.6247 0.1385; 0.1121 0.6339 0.3750; 0.1322 0.6433 0.6236; 0.1192 0.6582 0.8831; 0.0837 0.8949 0.1312; 0.1719 0.8958 0.4055; 0.0735 0.9060 0.6721; 0.3880 0.1176 0.1289; 0.3636 0.1052 0.3761; 0.3841 0.1074 0.6276; 0.3516 0.1229 0.8785; 0.3185 0.3611 0.1887; 0.4347 0.3367 0.4343; 0.3169 0.3435 0.6756; 0.4357 0.3475 0.9307; 0.4085 0.6255 0.1088; 0.3570 0.5981 0.3570; 0.3813 0.6064 0.6145; 0.3681 0.6067 0.8692; 0.3281 0.8498 0.1713; 0.4296 0.8368 0.4240; 0.3134 0.8425 0.6608; 0.3890 0.8675 0.9053; 0.6355 0.1464 0.1231; 0.6160 0.1461 0.3732; 0.6335 0.1459 0.6245; 0.6046 0.1431 0.8748; 0.5720 0.4120 0.1765; 0.6829 0.4088 0.4297; 0.5656 0.4129 0.6785; 0.6889 0.4110 0.9251; 0.6503 0.6436 0.1236; 0.6153 0.6417 0.3723; 0.6309 0.6455 0.6206; 0.6156 0.6515 0.8724; 0.5705 0.9073 0.1704; 0.6789 0.9082 0.4227; 0.5638 0.9101 0.6755; 0.6720 0.9071 0.9252; 0.8909 0.0987 0.1135; 0.8659 0.1049 0.3721; 0.8858 0.1039 0.6228; 0.8482 0.1174 0.8666; 0.8212 0.3388 0.1751; 0.9308 0.3401 0.4259; 0.8201 0.3393 0.6784; 0.9410 0.3361 0.9338; 0.8988 0.6136 0.1263; 0.8679 0.6079 0.3747; 0.8827 0.6072 0.6243; 0.8678 0.6102 0.8766; 0.8260 0.8434 0.1770; 0.9324 0.8442 0.4216; 0.8164 0.8439 0.6739; 0.9314 0.8590 0.9217"}}, "notes_on_the_results": {"doubts": ["Of the Hf and Zr that could have eight bonds in the tetragonal cell, fewer keep them in r²SCAN (50%) than in r²SCAN+rVV10 (80%). So that cell has distorted there, and part of the difference between the functionals is one of structure."]}, "run_times": ["one phase's search with PET-MAD, and its r²SCAN+rVV10 relaxations in our DFT code, 15 runs (95 atoms): 716 to 2,025 s each on 4 vCPUs (AMD EPYC).", "one phase's search with PET-MAD, and its r²SCAN+rVV10 relaxations in our DFT code, 5 runs (95 atoms): 923 to 1,705 s each on 8 vCPUs (AMD EPYC).", "tighter r²SCAN+rVV10 relaxations of the phases in our DFT code, 12 runs (95 atoms): 90 to 422 s each on 8 vCPUs (Intel Xeon).", "r²SCAN+rVV10 single points in our DFT code, with a search for lower electronic states and Bader charges (95 atoms): 983 s on 16 vCPUs (AMD EPYC).", "the phases, bands and saddle relaxed again in r²SCAN, in our DFT code, with steps from PET-MAD (95 atoms): 1,721 s on 8 vCPUs (AMD EPYC).", "tighter r²SCAN relaxations of the phases in our DFT code (95 atoms): 979 s on 8 vCPUs (Intel Xeon).", "r²SCAN single points in our DFT code, with a search for lower electronic states (95 atoms): 508 s on 16 vCPUs (Intel Xeon 6975P-C).", "the phases, bands and saddle relaxed again in PBEsol, in our DFT code, with steps from PET-MAD (95 atoms): 1,500 s on 8 vCPUs (AMD EPYC).", "tighter PBEsol relaxations of the phases in our DFT code (95 atoms): 534 s on 8 vCPUs (Intel Xeon).", "PBEsol single points in our DFT code, with a search for lower electronic states (95 atoms): 118 s on 16 vCPUs (AMD EPYC).", "the phases, bands and saddle relaxed again in LDA, in our DFT code, with steps from PET-MAD (95 atoms): 1,405 s on 8 vCPUs (AMD EPYC).", "tighter LDA relaxations of the phases in our DFT code (95 atoms): 415 s on 8 vCPUs (Intel Xeon).", "LDA single points in our DFT code, with a search for lower electronic states (95 atoms): 83 s on 16 vCPUs (AMD EPYC).", "HSE06 single points in our DFT code, with a search for lower electronic states (95 atoms): 70 s on one H200.", "r²SCAN+rVV10 single points in our DFT code, with a search for lower electronic states, 2 runs (95 atoms): 192 to 195 s each on 8 vCPUs (AMD EPYC)."]}